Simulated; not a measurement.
{"formula": "YbCu2", "space_group": "P6_3/mmc", "property": "electric field gradients and quadrupole couplings", "method": {"name": "r²SCAN", "program": "dft", "known_error": "In our tests on 74 crystals, 83 quadrupole couplings of various elements lay typically 10% from the measured ones, and within 25% four times in five, though small ones can be far off."}, "notes": ["The gradients are for atoms at rest. Vzz is the tensor's principal value of largest size. A coupling is the size of eQVzz/h, for the isotope's tabulated quadrupole moment Q (Stone, IAEA, INDC(NDS)-0833, 2021). A site's number counts its element's sites in the structure's order.", "Spin–orbit coupling is left out, which can move the gradients at and beside Yb. In our tests it moved some heavy elements' by next to nothing, and Bi's in Bi₂Se₃ by over half.", "The remaining notes are on the crystal's structure and ground state.", "A real form can lie above another if it is made at high pressure or temperature. DFT can also misrank two forms, as r²SCAN puts rutile above anatase, and hcp Co above bcc.", "r²SCAN binds trivalent Yb too weakly, by about 0.6 eV for each Yb atom beyond its usual error, and divalent YbCl₂ by 0.4, in our tests against measurement. It also puts Yb's filled 4f levels too high, which narrows the gap of a compound of divalent Yb or closes it."], "caution": "The crystal's structure or ground state is in some doubt; see the notes after the results.", "structure": {"cell": {"a": 5.174, "c": 8.412}, "sites": [["Yb", "4f", "1/3", "2/3", 0.0591], ["Cu", "2a", 0, 0, 0], ["Cu", "6h", 0.835, 0.67, 0.25]], "relaxed_in": "r²SCAN", "starting_structure": "a calculated one from the Materials Project"}, "values": {"sites": {"Yb": {"Vzz_1e21_V_per_m2": null}, "Cu1": {"Vzz_1e21_V_per_m2": -3.73, "asymmetry": 0.0, "Vzz_axis": "along c", "isotope": "63Cu", "quadrupole_coupling_size_MHz": 19.9, "highest_NQR_line_MHz": 9.93}, "Cu2": {"Vzz_1e21_V_per_m2": -2.62, "asymmetry": 0.22, "Vzz_axis": "at right angles to c", "isotope": "63Cu", "quadrupole_coupling_size_MHz": 13.9, "highest_NQR_line_MHz": 7.03}}}, "ground_state": {"method": "r²SCAN", "program": "dft", "energy_above_hull_meV_per_atom": 8, "magnetic_order": "none"}, "notes_on_the_results": {"notes": ["In 10²¹ V/m², Vzz comes out as −2.0 (asymmetry 0.00) at Yb. That isn't given as a value, since the f shell may be partly filled, and this calculation can't be relied on for which of its orbitals are filled.", "By Löwdin's projections, Cu1's d orbitals hold 9.73 electrons, and dxy + dx²−y² − (dxz + dyz)/2 − dz² is −0.02, with z along the axis of Vzz; Cu2's d orbitals hold 9.73 electrons, and dxy + dx²−y² − (dxz + dyz)/2 − dz² is −0.01, with z along the axis of Vzz. These counts move charge from anions to cations, so they compare only between sites with like neighbours, and to about 0.03 electron. A positive imbalance makes Vzz more positive, but uneven p orbitals, which aren't counted, often outweigh it.", "The remaining notes are on the crystal's structure and ground state.", "The crystal lies 8 meV per atom above another structure of this formula, a measured one (COD 1524587) in space group Imma.", "Spin–orbit coupling takes the ground state's density of states at the Fermi level from 0.63 to 1.13 per eV per atom. So large a change may come from a sharp peak, and is then unreliable."]}, "run_times": {"this_property": ["r²SCAN single point with electric field gradients (12 atoms, 1,152 k-points): 43 s on 16 vCPUs (Intel Xeon).", "r²SCAN single point with electric field gradients (12 atoms, 600 k-points): 66 s on 4 vCPUs (Intel Xeon).", "r²SCAN single point (12 atoms, 600 k-points): 78 s on 4 vCPUs (Intel Xeon).", "Together these used 21 vCPU-minutes."]}}